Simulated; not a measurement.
{"formula": "SrSiO3", "space_group": "C2/c", "property": "point defect", "of": {"defect": "O vacancy", "site": ["O", "8f", 0.2224, 0.4059, 0.3846]}, "method": {"name": "DD-RSH-CAM supercell at one k-point, with the atoms held where r²SCAN left them after a search in PBEsol, and corrected for its size", "program": "VASP 6.6.1, with our DFT code for the band gap and the permittivities, and pydefect 0.10.1 for the correction", "known_error": "Seven anion vacancies' levels were 0.2 eV from measured ones on average."}, "notes": ["Only the nearest neighbours are listed, so longer bonds may be left out.", "In our tests on nine oxides of Zn, Cd or main-group metals, DD-RSH-CAM's gap was always wider than the measured one, by 0.7 eV on average. So this gap may be too wide, and levels may lie nearer one edge or both than is given.", "The remaining notes are on the crystal's structure and ground state.", "The gap in r²SCAN is typically 20 to 30% too narrow, by our tests."], "caution": "Some of these results are doubtful; see the notes after them.", "structure": {"cell": {"a": 12.346, "b": 7.152, "c": 10.892, "beta": 111.61}, "sites": [["Sr", "4c", 0.25, 0.25, 0], ["Sr", "8f", 0.0869, 0.2404, 0.4991], ["Si", "4e", 0, 0.8316, 0.25], ["Si", "8f", 0.1239, 0.4579, 0.2463], ["O", "4e", 0, 0.3686, 0.25], ["O", "8f", 0.0472, 0.0654, 0.8892], ["O", "8f", 0.1067, 0.3105, 0.7482], ["O", "8f", 0.127, 0.4079, 0.105], ["O", "8f", 0.2224, 0.4059, 0.3846]], "relaxed_in": "r²SCAN", "starting_structure": "a measured one from the Crystallography Open Database"}, "values": {"host_band_gap_eV": 8.94, "stable_charges": [2, 1, 0], "further_charges_may_be_stable": true, "transition_levels": [{"charges": "+2/+1", "above_valence_band_eV": 3.75, "below_conduction_band_eV": 5.18}, {"charges": "+1/0", "above_valence_band_eV": 4.75, "below_conduction_band_eV": 4.18}]}, "ground_state": {"method": "r²SCAN", "program": "our DFT code", "energy_above_hull_meV_per_atom": 0, "magnetic_order": "none"}, "notes_on_the_results": {"notes": ["Charges from +2 to 0 were calculated, in a supercell of 90 atoms whose images lie 10.9 Å apart. There, at one mean-value k-point, away from Γ, VASP relaxed about 14 defect structures with PBEsol, and then, with r²SCAN, the best at each charge that the defect held. A relaxation stops, often at its first step in the second functional, once it is predicted to gain under 4 meV more in the first or 8 meV in the second, and that gain is counted. One that runs out of steps may have up to 50 meV left. The size correction (after Kumagai and Oba) uses a static permittivity of 6.4 to 7.6 by axis. Of three sites it is on the one that is lowest at a charge of +2, by 0.19 and 0.76 eV in PBEsol. Its other charges were started only there, and on another site its levels may differ. Of the five sites that O has, only three were calculated.", "VASP then ran DD-RSH-CAM on three of the defect's structures and on the perfect cell, with the atoms held. Those are the states that were stable in r²SCAN or might become so, and the hybrid hasn't tested any other charge. The valence-band top is the perfect cell's highest level, moved by r²SCAN's step from its k-point to the true top, and the gap of 8.9 eV is DD-RSH-CAM's by our DFT code. DD-RSH-CAM's share of exact exchange falls from 100% at short range to 38% at long range, which is the inverse of the crystal's electronic permittivity, and is half way between at 0.3 Å.", "As the Fermi level rises through the gap, the defect's charge goes from +2 to +1, then 0. (+2/+1) lies 3.75 eV above the valence-band top and 5.18 eV below the conduction-band bottom. (+1/0) lies 4.75 eV above the valence-band top and 4.18 eV below the conduction-band bottom. No negative state was found to be stable in the gap.", "Counting from the valence-band top, the study from r²SCAN's energies, in HSE06's gap of 6.4 eV, has (+2/+1) at 1.56 eV; (+1/0) at 2.94 eV. That puts (+2/+1) 4.86 eV and (+1/0) 3.48 eV below HSE06's conduction-band bottom.", "At a charge of +2, one Si atom nearby moves 1.5 Å away from the site, and then has 4 O at 1.55 to 1.77 Å. At a charge of +1, with one unpaired electron and 69% of the atoms' spin on one Si and one O, its nearest Si (at first 1.59 Å away) moves about 0.05 Å outwards. At a charge of 0, its nearest Si (at first 1.59 Å away) moves about 0.15 Å inwards.", "At a charge of +1, DD-RSH-CAM leaves a force of 1.1 eV/Å, net of any in the perfect cell, on an atom, so that state might gain up to some tenths of an eV by relaxing.", "Where this defect's charge is +2, an atom has left its site, or a carrier lies some way off, so the defect has no clear centre. The size correction's point charge is then put at whichever of several places, among the defect's parts, makes the correction largest. One point charge describes so extended a defect only roughly, so that energy and its levels are less sure.", "No run was made at a negative charge, since the search stops where PBEsol shows no level of the defect's own for more electrons, so such a state isn't ruled out.", "At +2 the search also started with the cation that has lost its O bonded to another anion nearby. The sites were compared without such starts, which only the reported one had. A lower form that none of the starts leads to isn't ruled out."]}, "run_times": {"this_property": ["Our DFT code, r²SCAN DFPT permittivity and Born charges with their ground state (30 atoms, 24 k-points, further k-points of its own for the field's response): 17 s on 16 vCPUs (AMD EPYC).", "Our DFT code, RPA@r²SCAN dielectric matrix at one q-point with its ground state (30 atoms, 3 k-points, 1,865 empty bands, 150 eV screening cutoff): 88 s on 16 vCPUs (AMD EPYC).", "Our DFT code, DD-RSH-CAM single point (30 atoms, 15 k-points): 96 s on 16 vCPUs (AMD EPYC).", "Our DFT code, DD-RSH-CAM's screened stand-in single point with band energies (30 atoms, 15 k-points, bands at 1 k-point): 1.9 min on 16 vCPUs (AMD EPYC).", "Our DFT code, r²SCAN single point (30 atoms, 24 k-points): 13 s on 4 vCPUs (AMD EPYC).", "Our DFT code, HSE06 single point with band energies (30 atoms, 15 k-points, bands at 1 k-point): 87 s on 16 vCPUs (AMD EPYC).", "Our DFT code, r²SCAN single point with band energies (30 atoms, 48 k-points, bands at 4 k-points): 8 s on 16 vCPUs (AMD EPYC).", "Our DFT code, r²SCAN DFPT Γ-point phonons, permittivity and Born charges with their ground state (30 atoms, 24 k-points, further k-points of its own for the field's response): 66 s on 16 vCPUs (AMD EPYC).", "pydefect, finite-size charge corrections, 17 runs: 1 to 4 s each on 4 vCPUs, summing to 40 s.", "Its runs, timed or not, include those on the perfect crystal, and the semilocal search for the defect's structures."]}}